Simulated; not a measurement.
{"formula": "MnFeTe2", "space_group": "P-4m2", "property": "one free layer's structure and bands, and the energy to peel it off the crystal", "method": {"name": "r²SCAN+rVV10, with HSE06 for the gap that is marked so", "program": "dft", "known_error": "Layers with moments or a Hubbard U are all but untested against measurement, and in our tests of r²SCAN+rVV10 on others its exfoliation energies lay within the wide scatter of measurements for three crystals and 35% under the one measurement for a fourth, the gaps of 11 monolayers were on average a fifth narrower than tunnelling spectra give on a substrate (which itself narrows them), and the ionisation energies of three dichalcogenides were within 0.15 eV of the usual values on a substrate, so that with the narrow gaps their affinities came out 0.4 to 0.6 eV too large, while wide-gap BN's ionisation energy was 1.5 eV too small. Those tests were all without HSE06."}, "notes": ["The gap is called direct or indirect in the zone of the layer's magnetic cell.", "X lies along the layer's a, and Y along its b.", "The layer's other figures leave out spin–orbit coupling.", "The free layer keeps the order of spins that it has within the crystal, and no other was tried.", "The crystal's spins or orbitals distort it. The bulk structure given here averages that out, but the layer keeps it, and its strain and contacts are counted from the distorted crystal.", "The shortest contact between the crystal's layers is Te–Te.", "The layer was relaxed with about 14 Å of vacuum between its images, keeping its symmetry, and wasn't tested for distortions or unstable vibrations. Its cell is converged to about 0.3% by its stress, with any steps made between relaxations in fixed cells.", "The space group and the ground state are the bulk crystal's, as are the sizes of the errors in the later notes, though their warnings about the method hold for the layer too.", "The remaining notes are on the crystal's structure and ground state.", "r²SCAN's large moments can open a gap in a chalcogenide or pnictide of Fe, Co or Ni that is really a metal, as FeSe is, though a real gap may also be over twice as wide.", "r²SCAN+rVV10 can choose the wrong magnetic order, or give one to a crystal that really has none."], "caution": "Some of these results are doubtful; see the notes after them.", "values": {"exfoliation_energy_meV_per_Å2": 19.3, "exfoliation_energy_meV_per_atom": 82, "layer_band_gap_eV": 0.71, "layer_gap_is_direct": null, "layer_least_direct_gap_eV": 0.77, "layer_least_direct_gap_at": "S", "layer_band_gap_hse06_eV": 1.73, "layer_band_gap_with_spin_orbit_eV": 0.68, "layer_ionisation_energy_eV": 5.15, "layer_electron_affinity_eV": 4.43, "layer_magnetic_order": "antiferromagnetic", "layer_thickness_between_outermost_nuclei_Å": 3.43, "layer_strain_when_freed_percent": {"least": -0.3, "greatest": 0.1}, "layer_spacing_in_the_crystal_Å": 6.3, "shortest_contact_between_layers_Å": 4.04}, "structure": {"free_layer": {"layer_group_in_its_standard_setting": "c222", "cell": {"a": 5.655, "b": 5.982, "gamma": 90.0}, "columns": ["element", "x", "y", "height_Å", "moment_within_its_sphere_μB"], "atoms": [["Mn", 0.0, 0.0, 0.0, 3.99], ["Mn", 0.5, 0.5, 0.0, -3.99], ["Fe", 0.0, 0.5, 0.0, -3.23], ["Fe", 0.5, 0.0, 0.0, 3.23], ["Te", 0.25, 0.75, -1.715, 0.0], ["Te", 0.75, 0.25, -1.715, 0.0], ["Te", 0.25, 0.25, 1.715, 0.0], ["Te", 0.75, 0.75, 1.715, 0.0]], "relaxed_in": "r²SCAN+rVV10"}, "bulk_crystal": {"cell": {"a": 4.12, "c": 6.298}, "sites": [["Mn", "1a", 0, 0, 0], ["Fe", "1b", 0.5, 0.5, 0], ["Te", "2g", 0, 0.5, 0.2716]], "relaxed_in": "r²SCAN+rVV10", "starting_structure": "a calculated one from the Alexandria database"}}, "ground_state": {"method": "r²SCAN+rVV10", "program": "dft", "energy_above_hull_meV_per_atom": 71, "magnetic_order": "antiferromagnetic", "kind_of_order_is_decided_in_this_method": false}, "notes_on_the_results": {"notes": ["The layer's gap comes out indirect, with its valence top at S and its conduction bottom at a point 0.2 of the way from Γ to X, but by under 0.1 eV, too little for the method to settle.", "In HSE06, by the DFT code, at the same positions and without spin–orbit coupling, the layer's gap is 1.73 eV. The crystal's gap in HSE06 is 1.60 eV.", "In the DFT code's r²SCAN+rVV10, the layer's gap is 0.68 eV with spin–orbit coupling and 0.71 eV without. The run with the coupling was started with the spins along the layer's normal.", "The cell given is the layer's magnetic one, with 2 times the area of its chemical cell.", "The remaining notes are on the crystal's structure and ground state.", "The magnetic order is undecided, since the states that were compared may fill their orbitals differently.", "In its magnetic order, a distortion strains the crystal by up to 2.7%, which is averaged out in the structure that is given."]}, "run_times": {"this_property": ["r²SCAN+rVV10 single point, 3 runs (8 atoms, 6×6×6 k-mesh, spin-polarised): 11 to 14 s each on 16 vCPUs (AMD EPYC), summing to 39 s.", "r²SCAN+rVV10 single point, 2 runs (8 atoms, 36 k-points, spin-polarised, cell with vacuum): 27 to 28 s each on 4 vCPUs (AMD EPYC).", "r²SCAN+rVV10 relaxation in a fixed cell, 4 runs (8 atoms, 36 k-points, spin-polarised, cell with vacuum): from 12 s (3 steps) to 20 s (4 steps) on 16 vCPUs (AMD EPYC), summing to 67 s.", "r²SCAN+rVV10 single point with band energies, 5 runs (8 atoms, spin-polarised): from 10 s (18 k-points, bands at 14 k-points) to 30 s (36 k-points, bands at 70 k-points, cell with vacuum) on 16 vCPUs (AMD EPYC), summing to 1.8 min.", "HSE06 single point with band energies, 2 runs (8 atoms, spin-polarised): 35 s (32 k-points, bands at 6 k-points) and 50 s (12 k-points, bands at 3 k-points, cell with vacuum) on 16 vCPUs (AMD EPYC).", "r²SCAN+rVV10+SOC single point with band energies (8 atoms, 18 k-points, bands at 14 k-points): 20 s on 16 vCPUs (AMD EPYC).", "Together these used 89 vCPU-minutes."]}}